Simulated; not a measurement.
{"formula": "Ca2Mg(BO3)2", "space_group": "R-3m", "property": "spin–orbit splittings at the band edges", "method": {"name": "r²SCAN with spin–orbit coupling", "program": "dft", "known_error": "In our tests on 11 semiconductors with no atom heavier than tellurium, r²SCAN's split-off energies were typically 5% under the measured ones (in Carrier and Wei, arXiv:cond-mat/0403409), while its gaps are usually too narrow, and its spin splittings have had only one test against measurement (Sakano et al., arXiv:1205.3005)."}, "notes": ["The bands, and so the gap, were made self-consistent with spin–orbit coupling, with no atom moved.", "The crystal has an inversion, which with time reversal keeps every level twofold, so no band's spins are split.", "The remaining notes are on the crystal's structure and ground state.", "The gap in r²SCAN is typically 20 to 30% too narrow, by our tests."], "caution": "The crystal's structure or ground state is in some doubt; see the notes after the results.", "structure": {"cell": {"a": 5.052, "c": 15.736}, "sites": [["Ca", "6c", 0, 0, 0.2125], ["Mg", "3a", 0, 0, 0], ["B", "6c", 0, 0, 0.4172], ["O", "18h", 0.1567, 0.8433, 0.5819]], "relaxed_in": "r²SCAN", "starting_structure": "a calculated one from the Open Quantum Materials Database"}, "values": {"r²SCAN_gap_without_the_coupling_eV": 4.75, "r²SCAN_gap_with_the_coupling_eV": 4.75, "valence_top_at": "Γ", "conduction_bottom_at": "Γ", "valence_spin_splitting_meV": 0, "valence_spin_splitting_coefficient_α_eV_Å": 0, "conduction_spin_splitting_meV": 0, "conduction_spin_splitting_coefficient_α_eV_Å": 0}, "ground_state": {"method": "r²SCAN", "program": "dft", "energy_above_hull_meV_per_atom": 55, "magnetic_order": "none"}, "notes_on_the_results": {"notes": ["Without the coupling, neither edge is a threefold level that lies clear of the other bands, so no split-off energy is given.", "The remaining notes are on the crystal's structure and ground state.", "Another structure of this formula, one from OQMD in space group C2/m, lies 48 meV per atom below the crystal."]}, "run_times": {"this_property": ["r²SCAN+SOC single point with band energies (11 atoms, 108 k-points, with a search for the band edges over many further k-points): 7 s on 16 vCPUs (AMD EPYC)."]}}